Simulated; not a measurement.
{"fragment": "SiH3N(CH3)2", "formula": "SiC2H9N", "face": "CoSi(100)", "about": "Part of a network of reactions for the thermal atomic layer deposition of CoSi on itself. The slab was cut from the crystal at rev-vdW-DF2's lattice (a = 4.419 Å), and is 7.5 Å thick, with its lowest 50% of atoms held and Co and Si outermost. In rev-vdW-DF2 it had the lowest surface energy, by only 1 to 3%, of 29 endings of 6 low-index faces that aren't polar, each in its smallest cell, at chemical potentials midway between those of the film's equilibria with its two neighbouring solids. In rev-vdW-DF2's tests of this slab with Cl, CO and an adatom, a finer k-mesh than the energies' moved an energy of adsorption by up to 0.008 eV (0.5%), a wider cell (where the site was the same) by 0.005 eV (0.3%), and more held layers by 0.01 eV (0.7%), where the percentages are of those energies' mean size. The clean slab has no moment in rev-vdW-DF2, but r²SCAN+rVV10 has a magnetic state that is 20 meV an atom lower, which isn't used.", "method": "Plane-wave PAW DFT. rev-vdW-DF2 made the structures and vibrations, from starts that learned potentials proposed, and r²SCAN+rVV10, optB88-vdW and RPBE are single points on those structures. optB88-vdW is close kin to rev-vdW-DF2, so their agreement shows little, and RPBE has no dispersion, so it binds large fragments too weakly. A star marks what is adsorbed. Each fragment is alone in its cell on a clean face, where a film that grows is crowded and rough. Energies are electronic, with no zero-point energy unless they say so. The slab is Co48Si48, with its lowest 48 atoms held, in a cell of 1.17 nm² by 25 Å, with a dipole correction. Its k-mesh is 2×2 shifted for structures and 3×3 for energies, which are extrapolated from a Gaussian smearing of 0.2 eV. Each energy had a search for lower electronic states. rev-vdW-DF2's also tested for a magnet, and the other methods have spin only where it found one. Free molecules and solids were relaxed in rev-vdW-DF2 too, in cells and meshes of their own, and each method has one cutoff for them and the slab. Atoms count as bonded within 1.22 times the sum of their covalent radii plus 0.1 Å, and hollows of different stacking aren't told apart. Wavenumbers are with the slab held still, so by the reduced mass the stretch of a bond to one of its atoms is too low, by up to about half where that atom is much the lighter.", "search": "The learned potential PET-MAD relaxed 112 starts, which were made by bringing the free molecule down onto the face, and as that could put its centre on the slab, 48 more that were docked. It then tried 64 changes to the lowest. Another learned potential relaxed 144 more starts. DFT relaxed 5 of the proposed structures.", "known_errors": ["Against 9 binding energies of H, O and small molecules on Ru, Rh and Ir, derived from measurements, the mean absolute error was 0.33 eV (29% of the mean size) in rev-vdW-DF2, 0.49 (43%) in r²SCAN+rVV10, 0.33 (29%) in optB88-vdW and 0.29 (25%) in RPBE. In rev-vdW-DF2, all of them were too strong. RPBE's error is mostly that of NH₃ and two alkanes, which it binds too weakly or not at all. In rev-vdW-DF2, 7 differences between them of over 0.2 eV (0.61 on average) were 25% off, and 100% had the right sign. So rev-vdW-DF2 missed our pass mark (0.2 eV and 25%, with differences under 50% off and 85% right in sign). Trends between faces are barely tested. No measured case had a halogen, a precursor or a large ligand, or was on Mo or a compound.", "A random 75 early fragments were searched again, about three times as hard and from another seed. In rev-vdW-DF2 that found a state over 0.1 eV lower (3% of a mean formation energy) in 6 of them, by at most 0.8 eV. The larger ones among them had had about 50 to 65 starts on PET-MAD, where later ones have 112."], "first_starts_that_became_something_else_on_PET-MAD": {"SiH2N(CH3)2* + H*": 37}, "adsorption_energy_eV": {"reaction": "SiH3N(CH3)2(g) → SiH3N(CH3)2*", "rev-vdW-DF2": -2.05, "r²SCAN+rVV10": -2.34, "optB88-vdW": -1.97, "RPBE": -0.81, "range": "1.53 eV, 85% of their mean size (0.37 eV without RPBE)", "signs": "agree"}, "formation_energy_eV": {"reaction": "2 CH4(g) + NH3(g) + SiH4(g) → SiH3N(CH3)2* + 3 H2(g)", "rev-vdW-DF2": -0.43, "r²SCAN+rVV10": -0.49, "optB88-vdW": -0.39, "RPBE": 1.32, "range": "1.81 eV, 275% of their mean size (0.10 eV without RPBE)", "signs": "differ, but only by RPBE's"}, "desorption": {"about": "Whole, by detailed balance with an ideal gas, assuming that every collision sticks with no barrier, on 15 sites a nm². It may react sooner. The adsorbate's atoms vibrate harmonically on a rigid slab, with imaginary modes and those under 50 cm⁻¹ raised to that, which understates the entropy of what is loosely bound.", "°C": [200, 300, 400], "rev-vdW-DF2_zero_point_change_on_adsorbing_eV": 0.03, "free_energy_of_adsorption_at_10_Pa_eV": {"rev-vdW-DF2": [-0.63, -0.35, -0.06], "r²SCAN+rVV10": [-0.92, -0.64, -0.35], "optB88-vdW": [-0.55, -0.26, 0.02], "RPBE": [0.61, 0.9, 1.18]}, "log10_rate_constant_per_s": {"rev-vdW-DF2": [-2.8, 0.9, 3.4], "r²SCAN+rVV10": [-5.9, -1.7, 1.3], "optB88-vdW": [-1.9, 1.6, 4.0], "RPBE": [10.5, 11.8, 12.7], "range": [16.4, 13.5, 11.4], "range_without_RPBE": [4.0, 3.3, 2.7]}}, "in_rev-vdW-DF2": {"bonded": "N to 1 Si; Si to 1 Co and 1 Si; H to 1 Co", "bonds_to_the_slab_Å": {"N5–Si(s)": [1.98], "Si10–Co(s)": [2.22], "Si10–Si(s)": [2.74], "H12–Co(s)": [1.52]}, "own_bonds_Å": {"C1–N5": 1.48, "N5–C6": 1.48, "N5–Si10": 1.89, "Si10–H11": 1.5, "Si10–H12": 1.81, "Si10–H13": 1.5}, "bader_charge_e": -0.16, "bader_charges_e": {"C1": 0.27, "N5": -1.49, "C6": 0.29, "Si10": 2.22}, "work_function_eV": {"clean": 4.79, "with_it": 4.1}, "d_band_centre_of_the_bonded_atoms_when_clean_eV": -1.05, "largest_move_of_a_slab_atom_Å": 0.19, "wavenumbers_cm-1": "51 78 117 196 211 225 272 294 309 313 346 453 507 545 747 806 855 885 922 1010 1071 1108 1142 1205 1377 1406 1415 1421 1437 1438 1834 2104 2116 2907 2916 2979 2987 2989 3016", "poses_and_their_eV_above_it_on_the_structures_mesh": [["N to 1 Si; Si to 1 Co and 1 Si; H to 1 Co", 0.0], ["Si to 1 Co and 1 Si; H to 1 Co (×2)", 0.53]], "structure_Å": "C1 0.00 0.00 2.67; H2 -1.06 0.22 2.49; H3 0.62 0.79 2.22; H4 0.19 -0.02 3.75; N5 0.34 -1.31 2.07; C6 -0.54 -2.36 2.63; H7 -1.59 -2.15 2.36; H8 -0.27 -3.34 2.21; H9 -0.43 -2.39 3.72; Si10 2.17 -1.77 2.16; H11 2.75 -0.54 2.79; H12 3.65 -2.32 1.29; H13 2.13 -2.84 3.22; Si(s) 0.47 -1.23 0.09; Co(s) 2.74 -2.26 0.08"}, "doubts": ["Some of these results are doubtful; see the notes after them."], "notes_on_the_results": {"doubts": ["In DFT 2 of its 5 starts didn't stay whole, and the lowest of those became SiH2N(CH3)2* + H*, so this minimum may be a high and short-lived one, whose energy is no guide to how strongly the face binds it."]}, "run_times": ["a search for a fragment's poses with the learned potential PET-MAD (109 atoms): 1,378 s on 16 vCPUs (AMD EPYC).", "relaxations with a learned potential, and not DFT (109 atoms): 36 s on one shared H100.", "rev-vdW-DF2 relaxation of a slab, 6 runs (96 to 109 atoms): 26 to 387 s each on 16 vCPUs (AMD EPYC, Intel Xeon).", "rev-vdW-DF2 single point on a slab, with a search for lower electronic states, 3 runs (96 to 109 atoms): 18 to 697 s each on 16 vCPUs (AMD EPYC).", "r²SCAN+rVV10 single point on a slab, with a search for lower electronic states, 2 runs (96 to 109 atoms): 173 to 237 s each on 16 vCPUs (AMD EPYC).", "optB88-vdW single point on a slab, with a search for lower electronic states, 2 runs (96 to 109 atoms): 42 to 91 s each on 16 vCPUs (AMD EPYC).", "RPBE single point on a slab, with a search for lower electronic states, 2 runs (96 to 109 atoms): 36 to 71 s each on 16 vCPUs (AMD EPYC).", "rev-vdW-DF2 force constants of an adsorbate by finite differences in the DFT code, 3 runs (109 atoms): 499 to 747 s each on 16 vCPUs (AMD EPYC)."]}